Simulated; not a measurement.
{"formula": "NiPd3", "space_group": "I4/mmm", "property": "relaxed structure and formation energy", "method": {"name": "r²SCAN", "program": "dft", "known_error": "On magnetic metals in our tests, it missed measured formation enthalpies by 0.08 eV per atom and volumes by 2% on average. Its competing phases and elements may have used any of our builds. Put on one zero, their energies agreed within 0.13 meV per atom in nine of ten, but about one magnetic run in fifty ended in another state."}, "notes": ["A learned potential took the relaxation's first steps, and DFT finished it. No distortion of lower symmetry was looked for, except any that an order of spins or orbitals brings, so the crystal may be unstable against one.", "The hull is built from a list of measured and predicted phases of these elements, in the same method. Most of those were relaxed by a learned potential and then loosely by DFT, which in a few left the potential's cell as it was.", "In our tests the cohesive energies of 22 transition metals missed by 0.4 eV per atom on average, and a compound carries its elements' errors in proportion.", "The states at the Fermi level are averaged over about 0.1 eV.", "A label such as Pd1 counts that element's sites, in the structure's order.", "The formation energy is relative to ferromagnetic fcc Ni and fcc Pd (ferromagnetic in r²SCAN, unlike the real metal; the moments lower that metal by about 10 meV per Pd atom).", "r²SCAN can give a metal moments that are too large, or that the real one lacks, and can choose the wrong order."], "caution": "Some of these results are doubtful; see the notes after them.", "structure": {"cell": {"a": 3.832, "c": 15.374}, "sites": [["Ni", "4e", 0, 0, 0.1256], ["Pd", "4c", 0, 0.5, 0], ["Pd", "4d", 0, 0.5, 0.25], ["Pd", "4e", 0, 0, 0.3751]], "relaxed_in": "r²SCAN", "before_relaxation": {"source": "a calculated one from the Alexandria database", "space_group": "I4/mmm", "cell": {"a": 3.859, "c": 15.535}, "sites": [["Ni", "4e", 0, 0, 0.1249], ["Pd", "4c", 0, 0.5, 0], ["Pd", "4d", 0, 0.5, 0.25], ["Pd", "4e", 0, 0, 0.3749]]}}, "values": {"formation_energy_eV_per_atom": 0.015, "energy_above_hull_meV_per_atom": 38, "cohesive_energy_eV_per_atom": 4.22, "band_gap_eV": 0.0, "states_at_fermi_level_per_eV_per_atom": 1.03, "unenhanced_sommerfeld_coefficient_mJ_per_K2_per_mol_of_atoms": 2.42, "density_g_per_cm3": 11.12, "volume_Å3_per_atom": 14.11, "magnetic_order": "ferromagnetic", "kind_of_order_is_decided_in_this_method": true, "net_moment_μB_per_formula_unit": 2.02, "dimensions_of_bonding": 3, "is_polar": false, "nearest_neighbours_Å": {"Ni–Pd": 2.71, "Pd–Pd": 2.71}, "neighbours": {"Ni": "12 Pd (8 at 2.71 and 4 at 2.72 Å) [cuboctahedron]", "Pd1": "8 Pd at 2.71 Å and 4 Ni at 2.72 Å [cuboctahedron]", "Pd2": "4 Ni at 2.71 Å and 8 Pd (4 at 2.71 and 4 at 2.72 Å) [cuboctahedron]", "Pd3": "4 Ni at 2.71 Å and 8 Pd (4 at 2.71 and 4 at 2.72 Å) [cuboctahedron]"}, "shortest_distances_of_other_pairs_Å": {"Ni–Ni": 3.83}, "lowest_mixture_of_other_formulas": [{"formula": "Ni2Pd5", "space_group": "I4/mmm", "share_of_atoms": 0.583, "formation_energy_eV_per_atom": -0.02, "structure_is_from": "our own calculations"}, {"formula": "NiPd4", "space_group": "I4/mmm", "share_of_atoms": 0.417, "formation_energy_eV_per_atom": -0.016, "structure_is_from": "Alexandria"}], "energy_above_that_mixture_meV_per_atom": 34}, "notes_on_the_results": {"notes": ["The crystal lies 38 meV per atom above another structure of this formula, one built by analogy with a form of NiPdPt₂, in space group P4/mmm. That structure has a formation energy of −0.023 eV per atom and 14.0 Å³ per atom, and is listed with 4 atoms in its primitive cell. On its own mesh of k-points, that structure's gap is zero in r²SCAN.", "The relaxed crystal is itself among the listed phases, one built by analogy with a form of MnPd₃.", "A distortion to a lower symmetry shifts atoms by up to 0.01 Å, which is averaged out in the structure that is given."]}, "run_times": {"relaxation_and_ground_state": ["The learned potential PET-OMat, first guess at the structure, which DFT may not use (8 atoms): 9 s on 4 vCPUs (AMD EPYC).", "r²SCAN single point, 9 runs: from 9 s (8 atoms, 72 k-points, spin-polarised) to 32 s (8 atoms, 800 k-points, spin-polarised) on 4 vCPUs (AMD EPYC), summing to 2.9 min.", "r²SCAN single point, 12 runs (spin-polarised): from 14 s (8 atoms, 1,152 k-points) to 3.6 min (32 atoms, 288 k-points) on 16 vCPUs (AMD EPYC), summing to 12 min.", "r²SCAN relaxation, 5 runs (spin-polarised): from 12 s (8 atoms, 400 k-points, 4 steps) to 3.6 min (32 atoms, 288 k-points, 4 steps) on 16 vCPUs (AMD EPYC), summing to 9.0 min.", "r²SCAN single point, 2 runs (spin-polarised, light settings): 50 s (8 atoms, 400 k-points) and 84 s (16 atoms, 196 k-points) on 4 vCPUs (AMD EPYC).", "r²SCAN single point with band energies (8 atoms, 800 k-points, bands at 304 k-points, spin-polarised): 40 s on 16 vCPUs (AMD EPYC).", "Together these used 6.1 vCPU-hours."]}}